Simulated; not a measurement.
{"formula": "Li2NdReN4", "space_group": "Pmn2_1", "property": "refractive index and optical absorption", "method": {"name": "r²SCAN by independent particles, moved to HSE06's gap, without excitons, local fields, phonons or spin–orbit coupling", "program": "our DFT code", "known_error": "We have no test with 4f electrons held in the core, and in our tests on 54 other crystals with direct gaps over 1.2 eV, it missed the refractive index measured below the gap by 3% on average."}, "notes": ["If p, d or f levels of Re form a band edge, spin–orbit coupling mixes them, which can brighten a weak or forbidden transition, though not one that parity forbids, and can shrink the spread between polarisations. The 4f electrons of Nd are held in the core, so every transition from or to them is missing, and the real crystal can absorb light below these onsets.", "The onsets share the error of HSE06's gap. In our tests on six semiconductors with 4f electrons in the core, HSE06's gap was narrower than the measured one, mostly an edge of absorption, by 0.35 eV on average and by up to 0.6.", "Coordinates of k are in the reciprocal axes of the conventional cell.", "The remaining notes are on the crystal's structure and ground state.", "Nd is calculated as trivalent, with its 4f electrons held in the core, so their moment and levels are left out. Its PAW file is pslibrary's, regenerated with an added f projector that was set by agreement with VASP.", "The gap in r²SCAN is usually too narrow, but the 4f levels that are left out, above all Pr's and Tb's, can really lie inside a wide gap, and make the real one narrower still.", "The ground state's values with spin–orbit coupling are our DFT code's without it, plus the changes that VASP finds in r²SCAN, since our DFT code can't add it with our PAW files that hold 4f electrons in the core."], "structure": {"cell": {"a": 7.648, "b": 5.174, "c": 5.136}, "sites": [["Li", "4b", 0.2463, 0.2131, 0], ["Nd", "2a", 0, 0.213, 0.5003], ["Re", "2a", 0, 0.697, 0.0103], ["N", "2a", 0, 0.3509, 0.9536], ["N", "2a", 0, 0.728, 0.3623], ["N", "4b", 0.1948, 0.8428, 0.8754]], "relaxed_in": "r²SCAN", "starting_structure": "a calculated one from the Alexandria database"}, "values": {"refractive_index_at_long_wavelengths": 2.54, "electronic_permittivity": 6.44, "refractive_index_at_589_nm": 2.7, "refractive_index_at_589_nm_by_polarisation": {"along a": 2.79, "along b": 2.64, "along c": 2.65}, "birefringence_at_long_wavelengths": 0.115, "birefringence_at_589_nm": 0.149, "abbe_number": 12, "onset_of_direct_absorption_at_1_per_μm_eV": 3.27, "onset_above_band_gap_eV": 0.04, "onset_of_direct_absorption_at_10_per_μm_eV": 3.53, "direct_absorption_at_589_nm_per_μm": 0, "efficiency_of_an_ideal_solar_cell_0.5_μm_thick_by_direct_absorption_percent": 2.4}, "ground_state": {"method": "r²SCAN", "program": "our DFT code", "energy_above_hull_meV_per_atom": 0, "magnetic_order_without_4f_moments": "none"}, "notes_on_the_results": {"notes": ["Every transition is moved up by 0.64 eV, which makes the least direct gap 3.23 eV, as in HSE06. That is also its band gap.", "The transition across r²SCAN's least direct gap, at the zone-boundary point k = (0, 0.5, 0), is weak: its Kane energy 2|p|²/m is 0.95 eV, as a mean over polarisations (0.00 along a, 2.8 along b and 0.00 along c). The first transition at that point whose mean Kane energy is 1 eV or more lies 1.14 eV higher.", "Some polarisation reaches 1 per μm at 3.23 eV, and at 3.48 eV all of them do, a spread of 0.25 eV. By axis, it is first reached at 3.48 eV along a, 3.23 eV along b and 3.48 eV along c.", "Up to 10 eV, the mean ε₂, smoothed by 0.1 eV, has peaks of 8.1 at 4.1 eV, 7.9 at 5.2 eV, 7.5 at 6.7 eV and 7.5 at 8.0 eV."]}, "run_times": {"this_property": ["Our DFT code, HSE06 single point with band energies (16 atoms, 75 k-points, bands at 7 k-points): 3.1 min on 16 vCPUs (Intel Xeon).", "Our DFT code, r²SCAN single point with independent-particle optics (16 atoms, 90 k-points, 45-point k-mesh for the optics, 118 bands, k·p interpolation between the k-points): 89 s on 4 vCPUs (Intel Xeon).", "Our DFT code, r²SCAN single point with independent-particle optics (16 atoms, 90 k-points, 1 k-point for the optics, 45 empty bands): 42 s on 4 vCPUs (Intel Xeon).", "Together these used 58 vCPU-minutes."]}}